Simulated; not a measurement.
{"formula": "PuCuIn5", "space_group": "P4/mmm", "property": "relaxed structure and formation energy", "method": {"name": "r²SCAN", "program": "dft", "known_error": "On compounds of Pa to Cm in our tests, with or without rVV10, it missed over 50 measured formation enthalpies by 0.07 to 0.08 eV per atom and 147 volumes by 2.2% on average."}, "notes": ["A learned potential took the relaxation's first steps, and DFT finished it. No distortion of lower symmetry was looked for, except any that an order of spins or orbitals brings, so the crystal may be unstable against one.", "The values with spin–orbit coupling rest on a further run, with no atom moved and the spins started along c. All the others leave it out. With Pa to Cm we haven't tested the coupling's effect on the formation energy against measurement, and it can differ much between functionals and between programs.", "The hull is built from a list of measured and predicted phases of these elements, in the same method. Most of those were relaxed by a learned potential and then loosely by DFT, which in a few left the potential's cell as it was.", "In our tests the cohesive energies of 22 transition metals missed by 0.4 eV per atom on average, and a compound carries its elements' errors in proportion.", "In our tests the cohesive energies of Th to Cm missed by up to 1 eV per atom.", "The density takes Pu's mass number as 244.", "The states at the Fermi level are averaged over about 0.1 eV.", "A label such as In1 counts that element's sites, in the structure's order.", "Our list of phases has no other structure of this formula, so none was compared.", "A partly filled 5f shell has several states in r²SCAN, and a calculation can end in one that is up to 0.1 eV per atom above the lowest, with another gap and another ranking of the magnetic orders. In our tests, r²SCAN's volumes for metals with moments on plutonium ran from 6% too small to 10% too large.", "The moments on plutonium are the spins alone, without the orbital moment, which opposes the spin and is usually as large or larger. The real moments on plutonium, and their order, may be quite different, and in many such metals they vanish. With five 5f electrons plutonium's real moment is about 1 μB at most, and with six it is zero, so a larger spin here doesn't mean a larger real moment.", "Plutonium has no stable isotope, so this crystal is radioactive.", "DFT can miss strong correlation in the 5f bands of plutonium, so the real states at the Fermi level may be quite different.", "r²SCAN can give a metal moments that are too large, or that the real one lacks, and can choose the wrong order."], "structure": {"cell": {"a": 4.688, "c": 7.411}, "sites": [["Pu", "1a", 0, 0, 0], ["Cu", "1b", 0, 0, 0.5], ["In", "1c", 0.5, 0.5, 0], ["In", "4i", 0, 0.5, 0.3002]], "relaxed_in": "r²SCAN", "before_relaxation": {"source": "a calculated one from the Alexandria database", "space_group": "P4/mmm", "cell": {"a": 4.722, "c": 7.519}, "sites": [["Pu", "1a", 0, 0, 0], ["Cu", "1b", 0, 0, 0.5], ["In", "1c", 0.5, 0.5, 0], ["In", "4i", 0, 0.5, 0.2976]]}}, "values": {"formation_energy_eV_per_atom": -0.269, "energy_above_hull_meV_per_atom": 9, "cohesive_energy_eV_per_atom": 3.0, "band_gap_eV": 0.0, "states_at_fermi_level_per_eV_per_atom": 0.66, "unenhanced_sommerfeld_coefficient_mJ_per_K2_per_mol_of_atoms": 1.55, "density_g_per_cm3": 8.99, "volume_Å3_per_atom": 23.27, "magnetic_order": "antiferromagnetic", "kind_of_order_is_decided_in_this_method": true, "net_moment_μB_per_formula_unit": 0.0, "formation_energy_with_spin_orbit_eV_per_atom": -0.259, "band_gap_with_spin_orbit_eV": 0.0, "states_at_fermi_level_with_spin_orbit_per_eV_per_atom": 0.68, "dimensions_of_bonding": 3, "is_polar": false, "nearest_neighbours_Å": {"Cu–In": 2.77, "In–In": 2.96, "Pu–In": 3.23}, "neighbours": {"Pu": "12 In (8 at 3.23 and 4 at 3.31 Å)", "Cu": "8 In at 2.77 Å [cube]", "In1": "8 In at 3.23 Å and 4 Pu at 3.31 Å [cuboctahedron]", "In2": "2 Cu at 2.77 Å, 7 In (1 at 2.96, 2 at 3.23 and 4 at 3.31 Å) and 2 Pu at 3.23 Å"}, "shortest_distances_of_other_pairs_Å": {"Pu–Cu": 3.71}, "lowest_mixture_of_other_formulas": [{"formula": "PuIn3", "space_group": "Pm-3m", "share_of_atoms": 0.571, "formation_energy_eV_per_atom": -0.428, "structure_is_from": "the Materials Project"}, {"formula": "CuIn2", "space_group": "Fm-3m", "share_of_atoms": 0.429, "formation_energy_eV_per_atom": -0.078, "structure_is_by_analogy": true}], "energy_above_that_mixture_meV_per_atom": 9}, "notes_on_the_results": {"notes": ["The formation energy is relative to distorted δ-Pu (not its usual form, antiferromagnetic in r²SCAN, unlike the real metal), fcc Cu and tetragonal In."]}, "run_times": {"relaxation_and_ground_state": ["The learned potential PET-OMat, first guess at the structure, which DFT may not use (7 atoms): 8 s on 4 vCPUs (Intel Xeon).", "r²SCAN single point, 8 runs (spin-polarised): from 10 s (7 atoms, 75 k-points) to 65 s (14 atoms, 128 k-points, light settings) on 4 vCPUs (AMD EPYC), summing to 5.2 min.", "r²SCAN single point, 4 runs (14 atoms, spin-polarised): from 38 s (128 k-points, light settings) to 4.6 min (288 k-points) on 16 vCPUs (Intel Xeon), summing to 9.1 min.", "r²SCAN relaxation, 4 runs (spin-polarised): from 38 s (7 atoms, 576 k-points, 4 steps) to 2.0 min (14 atoms, 147 k-points, 6 steps) on 16 vCPUs, summing to 4.7 min.", "r²SCAN single point with band energies (14 atoms, 288 k-points, bands at 70 k-points, spin-polarised): 34 s on 16 vCPUs (AMD EPYC).", "r²SCAN single point with density of states (14 atoms, 75 k-points, 600-point k-mesh for the density of states, spin-polarised): 22 s on 16 vCPUs (AMD EPYC).", "r²SCAN+SOC single point with density of states, 2 runs (14 atoms, 75 k-points, 600-point k-mesh for the density of states): 15 to 39 min each on 16 vCPUs (Intel Xeon).", "Together these used 19 vCPU-hours."]}}